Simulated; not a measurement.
{"formula": "Y3RuPt2In2Sn", "space_group": "Amm2", "property": "Mössbauer parameters", "of": {"nucleus": "99Ru"}, "method": {"name": "r²SCAN", "program": "dft", "known_error": "In our tests its isomer shifts missed 11 measured ones by 0.06 mm/s on average, of a range of 1.9."}, "notes": ["The parameters are for atoms at rest. Velocities are for the γ ray of 89.4 keV. The coupling is eQVzz, for the excited level's tabulated quadrupole moment Q of +231 mb (Stone, IAEA, INDC(NDS)-0833, 2021).", "The hyperfine field rests on the calculated magnetic order, leaves out its orbital and dipolar parts, which can be as large, and isn't given as a value. In our tests on two oxides, with parallel spins, it was 0.9 and 2.9 times the measured one.", "The isomer shift is against Ru metal, from the density at the nucleus by a straight line that is fitted to the measured shifts of 11 sites. Four of those are complex ions, which we calculated in salts of our own choice. We haven't compared this nucleus's calculated couplings with measured ones.", "Spin–orbit coupling is left out, which can move the gradients at and beside Pt, In and Sn. In our tests it moved some heavy elements' by next to nothing, and Bi's in Bi₂Se₃ by over half.", "The gradients are those of the magnetic state, whose order, uneven filling of the orbitals or slight distortion can give a site a gradient or an asymmetry that the structure's symmetry forbids.", "The remaining notes are on the crystal's structure and ground state.", "The magnetic orders were compared without spin–orbit coupling, which is strong on Ru, and can change which is lowest.", "r²SCAN can give a metal moments that are too large, or that the real one lacks, and can choose the wrong order."], "caution": "The crystal's structure or ground state is in some doubt; see the notes after the results.", "structure": {"cell": {"a": 3.724, "b": 13.394, "c": 7.729}, "sites": [["Y", "2a", 0, 0, 0], ["Y", "4d", 0, 0.2006, 0.3965], ["Ru", "2a", 0, 0, 0.5891], ["Pt", "4e", 0.5, 0.1666, 0.0981], ["In", "4e", 0.5, 0.1309, 0.7294], ["Sn", "2b", 0.5, 0, 0.3351]], "relaxed_in": "r²SCAN", "starting_structure": "a calculated one from the Open Quantum Materials Database"}, "values": {"sites": {"Ru": {"isomer_shift_mm_per_s": -0.47, "quadrupole_coupling_mm_per_s": 1.03, "Vzz_1e21_V_per_m2": 13.3, "asymmetry": 0.04, "Vzz_axis": "along a", "contact_hyperfine_field_T": null}}}, "ground_state": {"method": "r²SCAN", "program": "dft", "energy_above_hull_meV_per_atom": 10, "magnetic_order": "antiferromagnetic", "kind_of_order_is_decided_in_this_method": false}, "notes_on_the_results": {"notes": ["At Ru the calculation gives a contact hyperfine field of size 3.3 T.", "By Löwdin's projections, Ru's d orbitals hold 7.59 electrons, and dxy + dx²−y² − (dxz + dyz)/2 − dz² is +0.30, with z along the axis of Vzz. These counts move charge from anions to cations, so they compare only between sites with like neighbours, and to about 0.03 electron. A positive imbalance makes Vzz more positive, but uneven p orbitals, which aren't counted, often outweigh it.", "The remaining notes are on the crystal's structure and ground state.", "The magnetic order is undecided, since the lowest states are too close to rank with confidence."]}, "run_times": {"this_property": ["r²SCAN single point with electric field gradients, 2 runs (18 atoms, spin-polarised): 1.8 min (224 k-points) and 2.8 min (504 k-points) on 16 vCPUs (AMD EPYC).", "r²SCAN single point (18 atoms, 264 k-points, spin-polarised): 2.9 min on 16 vCPUs (AMD EPYC).", "Together these used 2.0 vCPU-hours."]}}